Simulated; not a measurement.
{"formula": "LaAgSe2", "space_group": "R-3m", "property": "spin–orbit splittings at the band edges", "method": {"name": "r²SCAN with spin–orbit coupling", "program": "dft", "known_error": "In our tests on 11 semiconductors with no atom heavier than tellurium, r²SCAN's split-off energies were typically 5% under the measured ones (in Carrier and Wei, arXiv:cond-mat/0403409), while its gaps are usually too narrow, and its spin splittings have had only one test against measurement (Sakano et al., arXiv:1205.3005)."}, "notes": ["The bands, and so the gap, were made self-consistent with spin–orbit coupling, with no atom moved.", "The crystal has an inversion, which with time reversal keeps every level twofold, so no band's spins are split.", "Coordinates of k are in the reciprocal axes of the conventional cell.", "The remaining notes are on the crystal's structure and ground state.", "r²SCAN+rVV10 puts Cu's and Ag's filled d levels too high, so such a compound's gap is typically 0.6 to 1.1 eV too narrow, and can close."], "values": {"r²SCAN_gap_without_the_coupling_eV": 2.19, "r²SCAN_gap_with_the_coupling_eV": 2.17, "valence_top_at": "near k = (0, 0.23, 0.46)", "conduction_bottom_at": "zone-boundary point k = (0, 0.5, 1)", "valence_spin_splitting_meV": 0, "valence_spin_splitting_coefficient_α_eV_Å": 0, "conduction_spin_splitting_meV": 0, "conduction_spin_splitting_coefficient_α_eV_Å": 0}, "structure": {"cell": {"a": 4.384, "c": 18.464}, "sites": [["Ag", "3a", 0, 0, 0], ["La", "3b", 0, 0, 0.5], ["Se", "6c", 0, 0, 0.2537]], "relaxed_in": "r²SCAN+rVV10", "starting_structure": "a calculated one from the Alexandria database"}, "ground_state": {"method": "r²SCAN+rVV10", "program": "dft", "energy_above_hull_meV_per_atom": 85, "magnetic_order": "none"}, "notes_on_the_results": {"notes": ["Without the coupling, neither edge is a threefold level that lies clear of the other bands, so no split-off energy is given.", "The remaining notes are on the crystal's structure and ground state.", "Another structure of this formula, one built by analogy with a form of LaCuSe₂, in space group P2_1/c, lies 85 meV per atom below the crystal."]}, "run_times": {"this_property": ["r²SCAN single point, 2 runs (4 atoms): 6 s (108 k-points) and 8 s (392 k-points) on 4 vCPUs (Intel Xeon).", "r²SCAN single point with band energies, 4 runs (4 atoms, 108 k-points): from 7 s (bands at 12 k-points) to 9 s (bands at 82 k-points) on 4 vCPUs (Intel Xeon), summing to 32 s.", "r²SCAN+SOC single point with band energies (4 atoms, 108 k-points, with a search for the band edges over many further k-points): 7 s on 16 vCPUs (Intel Xeon).", "Together these used 4.9 vCPU-minutes."]}}